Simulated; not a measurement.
{"formula": "Zn2P2O7", "space_group": "C2/c", "property": "band gap", "method": {"name": "HSE06, without phonons or spin–orbit coupling, but for the values that name the coupling", "program": "dft", "known_error": "In our tests on crystals other than halides to which it gave 4 to 6 eV, HSE06 missed 14 measured band gaps by 0.4 eV on average, nearly always too narrow, and 28 edges of absorption by as much, either way."}, "notes": ["HSE06's band edges were sought on its k-mesh, at points where the ground state's bands lie at or near their edges, and where its own levels pointed to a narrower gap. So a place that symmetry doesn't fix is usually taken from those bands, and is only rough.", "Coordinates of k are in the reciprocal axes of the conventional cell."], "structure": {"cell": {"a": 19.649, "b": 8.263, "c": 9.131, "beta": 99.79}, "sites": [["Zn", "8f", 0.0143, 0.1873, 0.0399], ["Zn", "8f", 0.1632, 0.3184, 0.1617], ["Zn", "8f", 0.1842, 0.3117, 0.7104], ["P", "8f", 0.0658, 0.4794, 0.8614], ["P", "8f", 0.1027, 0.0083, 0.3198], ["P", "8f", 0.2385, 0.0199, 0.5374], ["O", "4e", 0, 0.5897, 0.25], ["O", "8f", 0.0405, 0.0062, 0.9], ["O", "8f", 0.0495, 0.3616, 0.4272], ["O", "8f", 0.0829, 0.3438, 0.9759], ["O", "8f", 0.0942, 0.152, 0.2127], ["O", "8f", 0.1199, 0.1445, 0.7466], ["O", "8f", 0.1233, 0.493, 0.7677], ["O", "8f", 0.1642, 0.0623, 0.4488], ["O", "8f", 0.2113, 0.4896, 0.5729], ["O", "8f", 0.2344, 0.1419, 0.1168], ["O", "8f", 0.2454, 0.3394, 0.3547]], "relaxed_in": "r²SCAN", "starting_structure": "a measured one from the Crystallography Open Database"}, "values": {"band_gap_eV": 5.94, "gap_type": "indirect", "valence_top_at": "zone-boundary point k = (1, 0, 0)", "conduction_bottom_at": "Γ", "least_direct_gap_eV": 6.09, "least_direct_gap_at": "near k = (0.2, 0, −0.07)", "band_gap_with_spin_orbit_eV": 5.94}, "ground_state": {"method": "r²SCAN", "program": "dft", "energy_above_hull_meV_per_atom": 0, "band_gap_eV": 4.56, "magnetic_order": "none"}, "notes_on_the_results": {"notes": ["Spin–orbit coupling doesn't change the gap in r²SCAN on this structure, and so is taken not to change HSE06's."]}, "run_times": {"this_property": ["HSE06 single point with band energies (66 atoms, 9 k-points, bands at 6 k-points): 40 s on 32 vCPUs (AMD EPYC).", "r²SCAN+SOC single point with band energies (66 atoms, 15 k-points, with a search for the band edges over many further k-points): 72 s on 16 vCPUs (AMD EPYC).", "Together these used 41 vCPU-minutes.", "Of these, the runs added for a study of the band edges with spin–orbit coupling (methods run: r²SCAN+SOC) used 19 vCPU-minutes.", "A calculation may also rest on runs that weren't added for it."]}}